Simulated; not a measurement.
{"formula": "PtC10N2H8Cl4", "space_group": "P-1", "property": "orbital make-up of the electronic states", "method": {"name": "r²SCAN+rVV10, with Löwdin's projections of the states", "program": "our DFT code", "known_error": "In our tests on 61 crystals, our DFT code and VASP agreed within 0.05 eV on a centre and 1 point on a share nine times in ten, but another choice of orbitals often changes a share by 10 to 60% of itself, and typically moves a centre by 0.1 eV, or by 0.3 for an early metal's d and 0.7 for a metal's p."}, "notes": ["Our DFT code projects the states on free atoms' orbitals, made orthogonal by Löwdin's method, and our own script averages over energy, so counts and shares are approximate.", "A shell's centre is the mean energy of the middle 80% of its filled states, over all its element's atoms, and its marks are the means around their 10% and 90% points. Its count includes its share of the bonds, so a formally empty shell has one too.", "Energies are from the valence-band top, and states are counted down to −12 eV. A shell may have gaps between its marks, so its centre is a mean and needn't be a level. Weight in a distant band can pull a mark far out, and the centre too.", "The shares of the highest filled and the lowest empty state are means over any states that are degenerate with them. Those within 0.3 eV can differ, since a flatter band nearby can outweigh that state.", "The rest of the states lies in shells that aren't named, such as most elements' outer s, or in no orbital, as between the atoms. Most metals' empty p shells aren't projected on, so their neighbours' counts and shares take in part of that weight.", "These states are calculated without spin–orbit coupling, which would split Pt 5d.", "The remaining notes are on the crystal's structure and ground state.", "In a crystal of molecules, the gap in r²SCAN+rVV10 was typically 35 to 45% narrower than by G₀W₀ in our tests.", "With spin–orbit coupling a gap in r²SCAN+rVV10 is usually too narrow, so it needn't be nearer the real one than the gap without."], "caution": "Some of these results are doubtful; see the notes after them.", "values": {"filled_shells": {"N 2p": {"electrons_per_atom": 3.5, "centre_eV": -6.1, "lower_mark_eV": -11.0, "upper_mark_eV": -2.5}, "H 1s": {"electrons_per_atom": 0.7, "centre_eV": -6.58, "lower_mark_eV": -10.8, "upper_mark_eV": -4.3}, "Pt 5d": {"electrons_per_atom": 8.5, "centre_eV": -1.68, "lower_mark_eV": -5.3, "upper_mark_eV": -0.1}, "C 2p": {"electrons_per_atom": 2.7, "centre_eV": -5.7, "lower_mark_eV": -10.4, "upper_mark_eV": -1.9}, "Cl 3p": {"electrons_per_atom": 5.3, "centre_eV": -2.9, "lower_mark_eV": -5.9, "upper_mark_eV": -1.0}}, "shares_within_0.3_eV_of_the_valence_band_top_percent": {"Pt 5d": 54, "Cl 3p": 43, "C 2p": 1, "the rest": 1}, "shares_within_0.3_eV_of_the_conduction_band_bottom_percent": {"C 2p": 67, "N 2p": 22, "Cl 3p": 5, "Pt 5d": 1, "the rest": 6}, "shares_of_the_highest_filled_state_percent": {"Pt 5d": 55, "Cl 3p": 43, "the rest": 1}, "shares_of_the_lowest_empty_state_percent": {"C 2p": 66, "N 2p": 22, "Cl 3p": 5, "the rest": 7}}, "structure": {"cell": {"a": 5.307, "b": 6.919, "c": 9.324, "alpha": 74.9, "beta": 85.07, "gamma": 83.18}, "sites": [["N", "2i", 0.2635, 0.9063, 0.8579], ["H", "2i", 0.0804, 0.6552, 0.865], ["H", "2i", 0.204, 0.9533, 0.3433], ["H", "2i", 0.3783, 0.5402, 0.6784], ["H", "2i", 0.4752, 0.1454, 0.8396], ["Pt", "1a", 0, 0, 0], ["C", "2i", 0.2391, 0.7386, 0.8147], ["C", "2i", 0.3601, 0.0436, 0.301], ["C", "2i", 0.3912, 0.2129, 0.3483], ["C", "2i", 0.407, 0.6745, 0.7111], ["C", "2i", 0.4619, 0.012, 0.802], ["Cl", "2i", 0.0611, 0.6908, 0.168], ["Cl", "2i", 0.1828, 0.2821, 0.4823]], "relaxed_in": "r²SCAN+rVV10", "starting_structure": "a measured one from the Crystallography Open Database"}, "ground_state": {"method": "r²SCAN+rVV10", "program": "our DFT code", "energy_above_hull_meV_per_atom": 276, "magnetic_order": "none"}, "notes_on_the_results": {"notes": ["What a shell has below the lowest energy that is counted, as in the 2s bands of N, O and F, is left out, so its count can be short. That limit may run through a band here, so the marks and centres of N 2p, H 1s and C 2p may depend on it."]}, "run_times": {"this_property": ["Our DFT code, r²SCAN+rVV10 single point with density of states (25 atoms, 60 k-points, 693-point k-mesh for the density of states): 55 s on 16 vCPUs (AMD EPYC)."]}}